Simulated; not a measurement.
{"material": "Pm-3m ZrRh₃(100) on Pnma NiGe(001)", "family": "joints between two conductors", "design": {"substrate": "NiGe", "film": "ZrRh3", "fit": 1}, "method": "One abrupt interface between two stoichiometric slabs in vacuum, at 0 K, with the film strained to the substrate. Indices are on the axes of each space group's standard setting. Each crystal was relaxed beforehand in r²SCAN+rVV10 in VASP. The learned potential PET-MAD ranked its faces and endings, and with D3 chose the arrangement, and but for magnetic metals and some other magnets set the film's thinning and inner displacements and each slab's far face, which DFT holds as they are. r²SCAN+rVV10 in our DFT code (PAW, 480 eV, dipole correction) relaxed up to 6 Å on each side of the interface, and the same atoms of each slab alone, for up to three pairs of endings. The values are those of the pair with the highest work of separation less the cost of its two cuts, which is the potential's less what the bare slabs gain in DFT.", "check_against_measurements": {"summary": "The works were compared with published values for 30 pairs. The 6 pairs of solid elements, whose values rest on estimated surface energies, were 0.27 J/m² off (root mean square), but the 24 of a metal on a carbide, nitride or boride, mostly measured as liquid drops and then raised by 28% (the median by which the solid metals' calculated surface energies exceed their liquids' measured surface tensions), were 1.3 J/m² too high on average, and their differences hardly beat predicting none (1.15 against 1.26 J/m²). The work functions of 41 faces, nearly all of elements, were 0.31 eV off, and 0.11 eV too low on average. Works between other compounds, and the distance, are unchecked. About a fifth of the library was added after this comparison: most of its magnets, ordered alloys and semimetals, every crystal of over 24 atoms, and those with Pr, Nd or a noble gas.", "properties": {"work of separation": {"bar": "missed, with an error in a change of 1.18 J/m², against a bar of 0.45 and 1.44 for predicting no change", "least_change_taken_as_resolved": "1.45 J/m²"}, "contact potential": {"bar": "missed, with an error in a change of 0.41 eV, against a bar of 0.30 and 0.82 for predicting no change", "least_change_taken_as_resolved": "0.45 eV"}}}, "warnings": ["Nothing tests how far the two crystals would react in time, or whether this interface could be grown. Other faces, endings or oxygen contents can give very different values."], "caution": "Some of these results are doubtful; see the notes after them.", "substrate": {"formula": "NiGe", "space_group": "Pnma", "lattice_lengths_A": [5.315, 3.426, 5.777], "face": "(001)", "cells_in_the_ending": 1, "outer_planes_before_relaxing": "Ge, Ni at 0.6 Å, Ni at 1.3 Å, Ge at 1.9 Å", "on_the_relaxed_bare_face": "each element's outermost atom lies at a depth of 0.0 Å for Ge and 0.8 Å for Ni", "bare_work_function_eV": 4.57}, "film": {"formula": "ZrRh3", "space_group": "Pm-3m", "lattice_lengths_A": [3.922, 3.922, 3.922], "face": "(100)", "cells_in_the_ending": 1, "outer_planes_before_relaxing": "Rh₂, ZrRh at 2.0 Å", "on_the_relaxed_bare_face": "each element's outermost atom lies at a depth of 0.0 Å for Rh and 1.9 Å for Zr", "note": "The lattice lengths are the unstrained crystal's, and the bare levels the strained film's.", "bare_work_function_eV": 4.76}, "fit": "6 cells of ZrRh₃(100) on 5 of NiGe(001), with [012] along [120], in 91.0 Å² and 152 atoms; the film is strained by +1.0% and −2.3% in the plane and +0.8% along its normal", "values": {"work_of_separation_J_per_m2": 3.76, "shortest_distance_across_A": 2.33, "contact_potential_eV": 0.18}, "standard_errors": {}, "definitions": {"work_of_separation_J_per_m2": "The energy to part the interface into two relaxed slabs, with the film still strained.", "shortest_distance_across_A": "The shortest distance between an atom of the substrate and one of the film.", "contact_potential_eV": "The film's work function less the substrate's, on the bare faces that join."}, "search": ["the learned potential PET-MAD, with D3's dispersion, relaxed 32 placings of 2 pairs of endings, and has a work of separation of 3.99 J/m² for this one", "NiGe ends, before relaxing and in one cell of its face, in Ge, Ni at 0.6 Å, Ni at 1.3 Å, Ge at 1.9 Å", "ZrRh₃ ends, before relaxing and in one cell of its face, in Rh₂, ZrRh at 2.0 Å"], "other_endings": ["in the same DFT with ZrRh₃ ending in ZrRh, Rh₂ at 2.0 Å, which ranks 0.44 J/m² behind: contact potential −0.01 eV and work of separation 3.34 J/m², with a bare work function of 4.56 eV for ZrRh₃ and Rh–Ge nearest across (its joined cell's furthest atom, of Ge, moved 0.83 Å)"], "bonding": "shortest distance across 2.33 Å (Rh–Ge, the film's atom first); contacts within 1.17 times their covalent radii and 0.7 Å of both atoms' shortest: Rh–Ge 22.0 per nm² at 2.33–2.63 Å, Rh–Ni 26.4 per nm² at 2.48–3.02 Å", "structure": {"cell_A": [[-6.851, 5.315, 0.0], [-3.426, -10.63, 0.0], [0.0, 0.0, 35.84]], "symbols": "Ge Ni Ni Ge Ge Ni Ni Ge Ge Ni Ni Ge Ge Ni Ni Ge Ge Ni Ni Ge Ge Ni Ni Ge Ge Ni Ni Ge Ge Ni Ni Ge Ge Ni Ni Ge Ge Ni Ni Ge Ge Ni Ni Ge Ge Ni Ni Ge Ge Ni Ni Ge Ge Ni Ni Ge Ge Ni Ni Ge Ge Ni Ni Ge Ge Ni Ni Ge Ge Ni Ni Ge Ge Ni Ni Ge Ge Ni Ni Ge Zr Rh Rh Rh Zr Rh Rh Rh Zr Rh Rh Rh Zr Rh Rh Rh Zr Rh Rh Rh Zr Rh Rh Rh Zr Rh Rh Rh Zr Rh Rh Rh Zr Rh Rh Rh Zr Rh Rh Rh Zr Rh Rh Rh Zr Rh Rh Rh Zr Rh Rh Rh Zr Rh Rh Rh Zr Rh Rh Rh Zr Rh Rh Rh Zr Rh Rh Rh Zr Rh Rh Rh", "substrate_atoms": 80, "positions_from_the_learned_potential_A": [[-5.99, -3.7, 7.06], [-4.28, -5.19, 7.61], [-4.28, -2.6, 8.19], [-5.99, -1.03, 8.71], [-4.28, -4.26, 9.82], [-5.99, -2.67, 10.39], [-5.99, -0.03, 11.04], [-4.28, -1.64, 11.67], [-6.08, -3.65, 12.63], [-4.41, -5.23, 13.26], [-4.29, -2.63, 13.81], [-5.91, -1.27, 14.85], [-4.7, -4.18, 15.51], [-5.94, -2.6, 16.93], [-5.64, -0.04, 16.91], [-3.5, -3.11, 17.55], [-5.99, 1.62, 7.06], [-4.28, 0.12, 7.61], [-4.28, 2.71, 8.19], [-5.99, 4.29, 8.71], [-4.28, 1.05, 9.82], [-5.99, 2.65, 10.39], [-9.42, -5.35, 11.04], [-7.71, -6.95, 11.67], [-5.88, 1.59, 12.68], [-4.21, -0.06, 13.4], [-4.18, 2.6, 14.01], [-5.94, 4.27, 14.6], [-3.96, 0.93, 15.69], [-5.87, 2.46, 16.01], [-9.39, -4.49, 17.19], [-4.22, 3.01, 17.55], [-2.56, -3.7, 7.06], [-7.71, 0.12, 7.61], [-0.85, -2.6, 8.19], [-2.57, -1.03, 8.71], [-7.7, 1.05, 9.82], [-2.57, -2.67, 10.39], [-2.57, -0.03, 11.04], [-0.86, -1.64, 11.67], [-2.51, -3.73, 12.69], [-7.54, -0.02, 13.32], [-7.59, 2.61, 13.92], [-2.51, -1.24, 14.69], [-7.41, 0.81, 15.55], [-1.63, -2.65, 16.33], [-2.45, -0.33, 16.98], [-6.92, 3.98, 17.45], [-2.56, 1.62, 7.06], [-0.85, 0.12, 7.61], [-4.28, -7.92, 8.19], [-5.99, -6.34, 8.71], [-4.28, -9.58, 9.82], [-5.99, -7.98, 10.39], [-5.99, -5.35, 11.04], [-4.28, -6.95, 11.67], [-2.56, 1.58, 12.67], [-0.85, -0.01, 13.39], [-4.37, -7.9, 13.94], [-6.09, -6.29, 14.66], [-4.29, -9.65, 15.64], [-5.72, -7.91, 16.29], [-6.46, -5.26, 16.9], [-4.34, -6.19, 17.44], [-9.42, -3.7, 7.06], [-7.71, -5.19, 7.61], [-7.7, -2.6, 8.19], [-2.57, -6.34, 8.71], [-7.7, -4.26, 9.82], [-9.42, -2.67, 10.39], [-2.57, -5.35, 11.04], [-7.71, -1.64, 11.67], [-9.5, -3.69, 12.67], [-7.75, -5.26, 13.3], [-7.8, -2.55, 13.85], [-2.62, -6.25, 14.36], [-7.82, -3.89, 15.68], [-3.02, -7.68, 16.11], [-2.63, -5.07, 16.38], [-8.24, -1.51, 17.5], [-3.39, -3.27, 28.71], [-5.96, -2.39, 28.78], [-4.25, -1.5, 26.85], [-5.1, -4.16, 26.85], [-3.39, -3.27, 24.85], [-5.96, -2.39, 24.87], [-4.25, -1.5, 22.9], [-5.09, -4.15, 22.9], [-3.42, -3.25, 20.93], [-5.96, -2.37, 20.9], [-4.3, -1.33, 18.86], [-5.14, -4.2, 18.97], [-5.1, -8.59, 28.71], [-4.25, 2.93, 28.78], [-5.96, -6.82, 26.85], [-3.39, 1.16, 26.85], [-5.11, -8.59, 24.85], [-4.25, 2.93, 24.87], [-5.96, -6.82, 22.9], [-3.39, 1.16, 22.92], [-5.12, -8.59, 20.96], [-4.27, 2.91, 20.92], [-5.95, -6.82, 19.06], [-3.36, 1.14, 18.89], [-6.82, -5.04, 28.71], [-9.38, -4.16, 28.78], [-7.67, -3.27, 26.85], [-8.53, -5.93, 26.85], [-6.82, -5.04, 24.85], [-9.39, -4.16, 24.87], [-7.67, -3.26, 22.91], [-8.54, -5.94, 22.91], [-6.8, -5.05, 21.0], [-9.38, -4.16, 20.95], [-7.62, -3.42, 18.86], [-8.5, -5.9, 19.01], [-8.53, -1.5, 28.71], [-4.25, -5.93, 28.78], [-2.54, -5.04, 26.85], [-3.39, -7.7, 26.85], [-8.53, -1.5, 24.85], [-4.25, -5.93, 24.87], [-2.53, -5.04, 22.89], [-3.38, -7.7, 22.91], [-8.54, -1.56, 20.91], [-4.21, -5.93, 20.92], [-2.5, -5.03, 18.96], [-3.33, -7.84, 18.9], [-5.1, 0.27, 28.71], [-7.67, 1.16, 28.78], [-5.96, 2.04, 26.85], [-6.82, -0.61, 26.85], [-5.11, 0.27, 24.85], [-7.67, 1.16, 24.87], [-5.97, 2.05, 22.91], [-6.82, -0.61, 22.89], [-5.07, 0.33, 20.97], [-7.67, 1.16, 20.91], [-6.06, 1.95, 18.8], [-6.77, -0.6, 19.06], [-6.82, 3.82, 28.71], [-2.53, -0.61, 28.78], [-0.82, 0.27, 26.85], [-1.68, -2.39, 26.85], [-6.82, 3.82, 24.85], [-2.54, -0.61, 24.87], [-0.82, 0.27, 22.9], [-1.69, -2.39, 22.9], [-6.82, 3.83, 20.92], [-2.55, -0.62, 20.93], [-0.87, 0.33, 19.0], [-1.71, -2.33, 18.98]], "relaxed_positions_A": [[-5.99, -3.7, 7.06], [-4.28, -5.19, 7.61], [-4.28, -2.6, 8.19], [-5.99, -1.03, 8.71], [-4.28, -4.26, 9.82], [-5.99, -2.67, 10.39], [-5.99, -0.03, 11.04], [-4.28, -1.64, 11.67], [-6.06, -3.63, 12.63], [-4.39, -5.23, 13.25], [-4.25, -2.62, 13.81], [-5.91, -1.32, 14.86], [-4.68, -4.17, 15.51], [-5.91, -2.6, 17.0], [-5.72, -0.06, 16.9], [-3.47, -3.12, 17.58], [-5.99, 1.62, 7.06], [-4.28, 0.12, 7.61], [-4.28, 2.71, 8.19], [-5.99, 4.29, 8.71], [-4.28, 1.05, 9.82], [-5.99, 2.65, 10.39], [-9.42, -5.35, 11.04], [-7.71, -6.95, 11.67], [-5.87, 1.61, 12.68], [-4.22, -0.06, 13.41], [-4.2, 2.63, 14.02], [-5.93, 4.33, 14.67], [-3.99, 0.93, 15.71], [-5.88, 2.44, 16.02], [-9.37, -4.52, 17.2], [-4.2, 2.96, 17.59], [-2.56, -3.7, 7.06], [-7.71, 0.12, 7.61], [-0.85, -2.6, 8.19], [-2.57, -1.03, 8.71], [-7.7, 1.05, 9.82], [-2.57, -2.67, 10.39], [-2.57, -0.03, 11.04], [-0.86, -1.64, 11.67], [-2.48, -3.72, 12.69], [-7.53, -0.01, 13.31], [-7.57, 2.63, 13.93], [-2.5, -1.22, 14.71], [-7.44, 0.8, 15.52], [-1.62, -2.64, 16.34], [-2.46, -0.31, 16.99], [-6.91, 3.95, 17.5], [-2.56, 1.62, 7.06], [-0.85, 0.12, 7.61], [-4.28, -7.92, 8.19], [-5.99, -6.34, 8.71], [-4.28, -9.58, 9.82], [-5.99, -7.98, 10.39], [-5.99, -5.35, 11.04], [-4.28, -6.95, 11.67], [-2.56, 1.59, 12.68], [-0.86, -0.01, 13.38], [-4.36, -7.91, 13.95], [-6.08, -6.27, 14.65], [-4.29, -9.64, 15.67], [-5.74, -7.88, 16.27], [-6.47, -5.25, 16.92], [-4.34, -6.17, 17.51], [-9.42, -3.7, 7.06], [-7.71, -5.19, 7.61], [-7.7, -2.6, 8.19], [-2.57, -6.34, 8.71], [-7.7, -4.26, 9.82], [-9.42, -2.67, 10.39], [-2.57, -5.35, 11.04], [-7.71, -1.64, 11.67], [-9.49, -3.69, 12.67], [-7.73, -5.27, 13.29], [-7.8, -2.57, 13.85], [-2.61, -6.23, 14.39], [-7.78, -3.73, 15.8], [-3.03, -7.68, 16.14], [-2.63, -5.09, 16.42], [-8.22, -1.5, 17.53], [-3.38, -3.29, 28.75], [-5.95, -2.4, 28.82], [-4.24, -1.52, 26.89], [-5.1, -4.17, 26.88], [-3.38, -3.29, 24.89], [-5.95, -2.4, 24.91], [-4.25, -1.52, 22.94], [-5.09, -4.16, 22.93], [-3.41, -3.26, 20.96], [-5.95, -2.39, 20.93], [-4.29, -1.35, 18.88], [-5.13, -4.21, 19.0], [-5.1, -8.6, 28.75], [-4.24, 2.91, 28.82], [-5.95, -6.83, 26.89], [-3.38, 1.14, 26.88], [-5.1, -8.6, 24.89], [-4.24, 2.91, 24.91], [-5.96, -6.84, 22.93], [-3.39, 1.14, 22.95], [-5.11, -8.6, 20.99], [-4.26, 2.9, 20.96], [-5.96, -6.84, 19.08], [-3.36, 1.12, 18.98], [-6.81, -5.06, 28.75], [-9.38, -4.17, 28.82], [-7.67, -3.29, 26.89], [-8.52, -5.95, 26.88], [-6.81, -5.06, 24.89], [-9.38, -4.17, 24.91], [-7.66, -3.27, 22.94], [-8.53, -5.95, 22.94], [-6.8, -5.05, 21.03], [-9.37, -4.17, 20.99], [-7.61, -3.42, 18.88], [-8.49, -5.93, 19.05], [-8.52, -1.52, 28.75], [-4.24, -5.95, 28.82], [-2.53, -5.06, 26.89], [-3.38, -7.72, 26.88], [-8.52, -1.51, 24.89], [-4.24, -5.95, 24.91], [-2.52, -5.06, 22.92], [-3.38, -7.71, 22.93], [-8.54, -1.58, 20.93], [-4.21, -5.94, 20.95], [-2.5, -5.04, 19.01], [-3.33, -7.86, 18.9], [-5.1, 0.26, 28.75], [-7.66, 1.14, 28.82], [-5.95, 2.03, 26.89], [-6.81, -0.63, 26.88], [-5.1, 0.26, 24.89], [-7.67, 1.14, 24.91], [-5.96, 2.04, 22.94], [-6.82, -0.64, 22.91], [-5.06, 0.3, 21.02], [-7.67, 1.15, 20.96], [-6.03, 1.94, 18.84], [-6.75, -0.6, 19.1], [-6.81, 3.8, 28.75], [-2.53, -0.63, 28.82], [-0.82, 0.25, 26.89], [-1.67, -2.4, 26.88], [-6.81, 3.8, 24.89], [-2.53, -0.63, 24.91], [-0.82, 0.25, 22.93], [-1.68, -2.4, 22.92], [-6.81, 3.82, 20.95], [-2.54, -0.64, 20.98], [-0.87, 0.31, 19.02], [-1.69, -2.36, 19.02]], "largest_force_eV_per_A": 0.029}, "notes_on_the_results": {"warnings": ["The joined cell has rearranged, moving an atom of Ge in NiGe by 1.7 Å, and another search could end elsewhere."]}, "run_times": ["structure search with the learned potential PET-MAD and D3 (152 atoms): 404 s on 16 vCPUs (AMD EPYC).", "r²SCAN+rVV10 relaxation of a slab in our DFT code, 5 runs (72 to 152 atoms): 46 to 541 s each on 16 vCPUs (AMD EPYC, Intel Xeon).", "r²SCAN+rVV10 single point of a slab in our DFT code, 2 runs (152 atoms): 238 to 274 s each on 60 vCPUs (AMD EPYC).", "r²SCAN+rVV10 single point of a slab in our DFT code, 3 runs (72 to 80 atoms): 54 to 214 s each on 16 vCPUs (Intel Xeon)."]}